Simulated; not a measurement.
{"formula": "BaCdPF", "space_group": "P4/nmm", "property": "band gap", "method": {"name": "HSE06, without phonons or spin–orbit coupling, but for the values that name the coupling", "program": "dft", "known_error": "In our tests on 150 semiconductors to which it gave 1 to 4 eV, HSE06 missed the measured gap by 0.3 eV on average, and was up to about 1 eV too narrow in ionic ones."}, "structure": {"origin_choice": 2, "cell": {"a": 4.347, "c": 9.529}, "sites": [["Ba", "2c", 0.25, 0.25, 0.3419], ["Cd", "2a", 0.75, 0.25, 0], ["P", "2c", 0.25, 0.25, 0.831], ["F", "2b", 0.75, 0.25, 0.5]], "relaxed_in": "r²SCAN", "starting_structure": "a calculated one from the Materials Project"}, "values": {"band_gap_eV": 1.87, "gap_type": "direct", "valence_top_at": "Γ", "conduction_bottom_at": "Γ", "least_direct_gap_eV": 1.87, "band_gap_with_spin_orbit_eV": 1.85}, "ground_state": {"method": "r²SCAN", "program": "dft", "energy_above_hull_meV_per_atom": 0, "band_gap_eV": 1.46, "magnetic_order": "none"}, "notes_on_the_results": {"notes": ["The gap with spin–orbit coupling is HSE06's, less the 0.02 eV that the coupling takes from the gap in r²SCAN on this structure."]}, "run_times": {"this_property": ["HSE06 single point (8 atoms, 72 k-points): 12 s on 16 vCPUs (AMD EPYC).", "r²SCAN+SOC single point with band energies (8 atoms, 64 k-points, with a search for the band edges over many further k-points): 11 s on 16 vCPUs (AMD EPYC).", "Together these used 6.1 vCPU-minutes.", "Of these, the runs added for a study of the band edges with spin–orbit coupling (methods run: r²SCAN+SOC) used 2.9 vCPU-minutes.", "A calculation may also rest on runs that weren't added for it."]}}